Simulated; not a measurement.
{"formula": "Sr3Fe2IrO9", "space_group": "C2/m", "property": "relaxed structure and formation energy", "method": {"name": "r²SCAN+U (U = 2.5 eV on Fe)", "program": "dft", "known_error": "On oxides and halides with a U in our tests, it missed measured formation enthalpies by 0.03 eV per atom and volumes by 1% on average. Its competing phases and elements may have used any of our builds. Put on one zero, their energies agreed within 0.13 meV per atom in nine of ten, but about one magnetic run in fifty ended in another state."}, "notes": ["The values with spin–orbit coupling rest on a further run, with no atom moved and the spins started along c. All the others leave it out.", "The hull is built from a list of measured and predicted phases of these elements, in the same method. Most of those were relaxed by a learned potential and then loosely by DFT, which in a few left the potential's cell as it was.", "The energies of the metals with a U, and of O₂, F₂ and Cl₂, each have a shift that is fitted to measured formation enthalpies.", "A label such as Sr1 counts that element's sites, in the structure's order.", "The formation energy is relative to fcc Sr (ferromagnetic in r²SCAN, unlike the real metal; the moments lower that metal by about 8 meV per Sr atom), Fe's fitted energy, fcc Ir and O₂'s fitted energy.", "Its gap is called direct or indirect in the zone of the magnetic cell, which is twice as large as the crystal's primitive cell and folds its bands.", "Its band edges weren't searched for again with spin–orbit coupling, so its gap with that may be too wide. Its two gaps alone don't show whether spin–orbit coupling has inverted the bands.", "The magnetic orders were compared without spin–orbit coupling, which is strong on Ir, and can change which is lowest.", "r²SCAN+U can choose the wrong magnetic order, or give one to a crystal that really has none."], "caution": "Some of these results are doubtful; see the notes after them.", "values": {"formation_energy_eV_per_atom": -2.203, "energy_above_hull_meV_per_atom": 0, "band_gap_eV": 0.31, "gap_is_direct": false, "least_direct_gap_eV": 0.37, "density_g_per_cm3": 6.45, "volume_Å3_per_atom": 12.19, "magnetic_order": "antiferromagnetic", "kind_of_order_is_decided_in_this_method": true, "net_moment_μB_per_formula_unit": 0.0, "formation_energy_with_spin_orbit_eV_per_atom": -2.208, "band_gap_with_spin_orbit_eV": 0.23, "dimensions_of_bonding": 3, "is_polar": false, "nearest_neighbours_Å": {"Fe–O": 1.89, "Ir–O": 1.91, "Sr–O": 2.56}, "neighbours": {"Sr1 and Sr2": "12 O at 2.56 to 3.10 Å [SrO₁₂ cuboctahedron]", "Fe1, Fe2 and Fe3": "6 O at 1.89 to 2.09 Å [FeO₆ octahedron, uneven bonds, angles 86 to 94°]", "Ir": "6 O (1 at 1.91, 4 at 1.93 and 1 at 1.94 Å) [IrO₆ octahedron]", "O1 and O2": "2 Fe at 1.91 to 2.03 Å (171 to 180° apart) and 4 Sr at 2.60 to 2.83 Å", "O3": "2 Fe at 1.89 and 2.01 Å (166° apart) and 4 Sr (2 at 2.56 and 2 at 2.88 Å)", "O4, O5 and O6": "1 Ir at 1.91 to 1.93 Å, 1 Fe at 2.05 to 2.09 Å (Ir–O–Fe 157 to 164°) and 4 Sr (2 at 2.58 to 2.64 and 2 at 3.06 to 3.10 Å)", "O7 and O8": "1 Ir at 1.93 to 1.94 Å, 1 Fe at 2.04 to 2.05 Å (Ir–O–Fe 163 to 177°) and 4 Sr at 2.67 to 2.97 Å"}, "shortest_distances_of_other_pairs_Å": {"Sr–Fe": 3.3, "Sr–Ir": 3.43, "Sr–Sr": 3.79, "Fe–Fe": 3.88, "Fe–Ir": 3.9}, "lowest_mixture_of_other_formulas": [{"formula": "Sr4Fe3IrO12", "space_group": "P4/m", "share_of_atoms": 0.667, "formation_energy_eV_per_atom": -2.214, "structure_is_by_analogy": true}, {"formula": "Sr2FeIrO6", "space_group": "P-1", "share_of_atoms": 0.333, "formation_energy_eV_per_atom": -2.157, "structure_is_from": "the Materials Project"}], "energy_above_that_mixture_meV_per_atom": -8}, "structure": {"cell": {"a": 17.503, "b": 7.949, "c": 5.532, "beta": 108.12}, "sites": [["Sr", "4g", 0, 0.2383, 0], ["Sr", "8j", 0.1602, 0.2441, 0.6584], ["Fe", "2c", 0, 0, 0.5], ["Fe", "2d", 0, 0.5, 0.5], ["Fe", "4i", 0.1636, 0, 0.1606], ["Ir", "4i", 0.3314, 0, 0.8341], ["O", "4h", 0, 0.256, 0.5], ["O", "4i", 0.077, 0, 0.301], ["O", "4i", 0.0944, 0, 0.8212], ["O", "4i", 0.239, 0, 0.5379], ["O", "4i", 0.2667, 0, 0.0593], ["O", "4i", 0.4017, 0, 0.6262], ["O", "4i", 0.4258, 0, 0.1327], ["O", "8j", 0.1694, 0.2573, 0.1686]], "relaxed_in": "r²SCAN+U (U = 2.5 eV on Fe)", "before_relaxation": {"source": "a guess, made by putting other elements into another crystal's structure, and relaxing or resizing it with learned potentials", "space_group": "C2/m", "cell": {"a": 17.376, "b": 7.886, "c": 5.49, "beta": 108.26}, "sites": [["Sr", "4g", 0, 0.2409, 0], ["Sr", "8j", 0.1632, 0.2452, 0.6651], ["Fe", "2c", 0, 0, 0.5], ["Fe", "2d", 0, 0.5, 0.5], ["Fe", "4i", 0.1649, 0, 0.166], ["Ir", "4i", 0.3333, 0, 0.8324], ["O", "4h", 0, 0.2436, 0.5], ["O", "4i", 0.0764, 0, 0.3196], ["O", "4i", 0.0864, 0, 0.8188], ["O", "4i", 0.2417, 0, 0.5183], ["O", "4i", 0.2581, 0, 0.0319], ["O", "4i", 0.4071, 0, 0.6274], ["O", "4i", 0.4256, 0, 0.1471], ["O", "8j", 0.166, 0.2506, 0.166]]}}, "notes_on_the_results": {"notes": ["DFT reaches this structure both by itself and after a learned potential has taken the relaxation's first steps. No distortion of lower symmetry was looked for, except any that an order of spins or orbitals brings, so the crystal may be unstable against one.", "Through its 12 O, Sr1 shares faces with 6 Sr, 6 Fe and 2 Ir, and corners with 12 Sr. Through its 12 O, Sr2 shares faces with 6 Sr, 5 Fe and 3 Ir, and corners with 12 Sr. Through its 6 O, Fe1 shares faces with 8 Sr, and corners with 6 Fe (Fe–O–Fe 166 to 180°). Through their 6 O, Fe2 and Fe3 each share faces with 8 Sr, and corners with 2 Fe (Fe–O–Fe 166 to 180°) and 4 Ir. Through its 6 O, Ir shares faces with 8 Sr, and corners with 6 Fe.", "Another structure of this formula, one from Alexandria in space group P-3m1, lies 2 meV per atom below the crystal, which counts as a tie, and has nearly the same volume.", "Occupations of the d shells' natural orbitals, out of 1 for each spin, with U = 2.5 eV on Fe: Fe1, majority 1.00, 0.99 × 2, 0.98 × 2 and minority 0.28, 0.27, 0.11, 0.10 × 2; Fe2, majority 1.00 × 3, 0.98 × 2 and minority 0.29, 0.19, 0.13 × 2, 0.10; Fe3, majority 1.00 × 3, 0.98, 0.97 and minority 0.29, 0.21, 0.13, 0.12 × 2.", "The electrons with a U may settle in several states, and this is the lowest that a search found in this cell.", "The crystal has moments on Ir, which has no U, and in our tests on such compounds the gap in r²SCAN+U was typically a third of HSE06's."]}, "run_times": {"relaxation_and_ground_state": ["The learned potential PET-OMat, first guess at the structure, which DFT may not use (30 atoms): 12 s on 4 vCPUs (AMD EPYC).", "r²SCAN+U single point, 60 runs (spin-polarised): from 7 s (30 atoms, 24 k-points) to 75 s (60 atoms, 60 k-points) on 16 vCPUs, summing to 26 min.", "r²SCAN+U search for the lowest filling of the orbitals, 2 runs (30 atoms, 9 k-points, spin-polarised, light settings): 2.6 to 4.3 min each on 4 vCPUs (AMD EPYC).", "r²SCAN+U search for the lowest filling of the orbitals (60 atoms, 6 k-points, spin-polarised, light settings): 24 s on 16 vCPUs (AMD EPYC).", "r²SCAN+U relaxation, 6 runs (spin-polarised): from 51 s (30 atoms, 120 k-points, 6 steps) to 2.0 min (60 atoms, 60 k-points, 7 steps) on 16 vCPUs (AMD EPYC), summing to 8.4 min.", "r²SCAN+U single point (30 atoms, 75 k-points, light settings): 32 s on 16 vCPUs (AMD EPYC).", "r²SCAN+U single point with band energies, 5 runs (60 atoms, spin-polarised): from 43 s (24 k-points, bands at 12 k-points) to 2.2 min (60 k-points, bands at 69 k-points) on 16 vCPUs (AMD EPYC), summing to 6.5 min.", "r²SCAN+U+SOC single point with band energies (60 atoms, 24 k-points, bands at 12 k-points): 3.1 min on 16 vCPUs (AMD EPYC).", "Together these used 13 vCPU-hours."]}}